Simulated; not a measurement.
{"formula": "Ba6Mg5Ag", "space_group": "Cmmm", "property": "optical response and colour of a metal", "method": {"name": "r²SCAN", "program": "dft", "known_error": "In our tests on 21 metals, its reflectance near 633 nm missed the measured one by 4 percentage points in the median, but by 19 to 28 in copper, TiN and AuAl₂, and in an earlier test by 38 in VN."}, "notes": ["The spectrum is that of independent particles, without local fields or spin–orbit coupling. The free electrons' damping isn't calculated, but taken as 0.1 eV. The transitions between bands are smeared by 0.1 eV, and their lifetimes, which would smooth peaks and dips, are left out.", "A reflectance is a flat surface's at normal incidence, and the colour is that of its mirror reflection in daylight. They and ε are means over polarisations. The film is free-standing and has that mean ε, and the sunlight is AM1.5G. The sphere is far smaller than the wavelength, and a value for a range is a mean over photon energy. The dip is the lowest clear local minimum from 390 to 750 nm, and its place is only rough.", "The lowest plasmon is taken as the first energy at which ε₁ rises through zero with an ε₂ under 2, or under 5 if that zero is sharp. The strongest peak of energy loss can lie far higher. Over 8 eV ε₁ often grazes zero, so the plasmon can be many eV wide, and another zero could have counted. Its energy hasn't been tested against measurement."], "structure": {"cell": {"a": 6.106, "b": 18.374, "c": 8.675}, "sites": [["Ba", "4k", 0, 0, 0.2615], ["Ba", "8n", 0, 0.3409, 0.2557], ["Mg", "2b", 0.5, 0, 0], ["Mg", "4i", 0, 0.1695, 0], ["Mg", "4j", 0, 0.1798, 0.5], ["Ag", "2c", 0.5, 0, 0.5]], "relaxed_in": "r²SCAN", "starting_structure": "a calculated one from the Alexandria database"}, "values": {"unscreened_plasma_energy_of_free_electrons_eV": 3.35, "least_unscreened_plasma_energy_over_polarisations_eV": 3.28, "polarisation_of_plasmon_and_onset": "none, as they are those of the mean ε", "lowest_plasmon_eV": 8.44, "interband_onset_eV": null, "reflectance_percent": {"450 nm": 50, "550 nm": 50, "633 nm": 43, "650 nm": 42}, "permittivity_at_633_nm": {"ε1": 0.51, "ε2": 11}, "dip_in_reflectance": {"wavelength_nm": 700, "reflectance_percent": 42}, "interband_ε2": {"0.5 eV": 40, "0.75 eV": 28, "1 eV": 19, "1.25 eV": 10, "1.5 eV": 7.9, "2 eV": 12, "3 eV": 7.5, "5 eV": 2.8}, "colour_CIELAB": {"L*": 76, "a*": -6, "b*": -2, "C*": 6}, "sunlight_absorbed_by_an_opaque_piece_percent": 43, "daylight_through_a_10_nm_film_percent": 35, "width_of_hyperbolic_range_eV": 0.0, "absorption_of_a_small_sphere_in_water_um2_per_um3": {"400 to 700 nm": 27, "700 to 1350 nm": 12}, "mean_interband_ε2_from_800_to_2500_nm": 19}, "ground_state": {"method": "r²SCAN", "program": "dft", "energy_above_hull_meV_per_atom": 35, "magnetic_order": "none"}, "notes_on_the_results": {"notes": ["The free electrons' plasma energy is 3.35 eV (3.5 along a, 3.3 along b and 3.3 along c). The mean ε₁ first rises through zero at 1.78 eV, but with an ε₂ of 9.7 that is too damped to count as a plasmon. The lowest zero that is sharp, or has little loss, is the plasmon at 8.44 eV. By axis, the lowest plasmons are: none under 8 eV (a zero at 1.77 eV is too damped) along a, none under 8 eV (a zero at 1.78 eV is too damped) along b and 7.36 eV (a zero at 1.79 eV is too damped) along c.", "Up to 8 eV, the mean ε₂ of the transitions between bands has a local peak of 13 at 2.2 eV. It is already over 1 at 0.3 eV, the lowest energy that is looked at, so no onset is given. A clear window, in which it stays under 1 just above the plasmon, is looked for only where the plasmon lies under 5 eV.", "At 633 nm, depending on the polarisation, it reflects 44% along a, 42% along b and 44% along c, a contrast of 2 points.", "Between 0.5 and 5 eV, a small sphere of it in water absorbs with its most prominent peak at 1.56 eV, where its cross-section for each volume is 21 μm² per μm³ and ε is −3.1 + 7.7i for the polarisation that absorbs most. By 5 eV that cross-section has risen further, to 148. The sphere's plasmon needs ε₁ near −3.5 and a small ε₂.", "From 1.99 eV to 2.13 eV, ε₁ is negative for one polarisation and positive for another, and that is the widest of several such stretches. But to count as hyperbolic it has to be larger in size than ε₂ in both, and no such range is 0.05 eV wide. Within that stretch it comes nearest at 2.07 eV, where ε is −0.64 + 12i along a, 0.60 + 12i along b and −0.62 + 13i along c."]}, "run_times": {"this_property": ["r²SCAN single point with independent-particle optics (12 atoms, 144 k-points, 223 bands, k·p interpolation between the k-points): 4.2 min on 4 vCPUs (AMD EPYC)."]}}